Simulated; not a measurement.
{"subject": "A step of wet etching: the Si–N bond of Si(OH)₃–NH₂, attacked in water by F⁻, with 3 further water molecules", "context": "The cluster is a free molecule that stands for one site of silicon nitride, with no lattice to hold it. The etchant is met in ammonium fluoride and buffered HF. Clusters and etchants are crossed systematically, so this needn't be a workable etch, and one step's rate isn't a film's etch rate.", "cluster_smiles": "O[Si:1](O)(O)[NH2:2]", "etchant_smiles": "[F-:3]", "numbered_atoms": "1 is the centre, 2 leaves it, and 3 or an atom like it attacks. Protons on N, O, S and halogens are free to move, so the names are of the starting forms.", "total_charge": -1, "method": {"search": "A learned potential (OrbMol-v2), with a correction for the solvent that we fitted to DFT, searched at random for the complexes, intermediates and saddles, with protons passing directly or by way of the other molecules. It kept only paths on which the named etchant breaks the named bond, though a water may bind the centre too, and which leave the cluster's other bonds whole. So an attack by another of the molecules, on another bond or on a capping group may be faster. Most of that search ran on a quicker network that we taught to copy the potential, which then refined the lowest. All structures are closed shells, so no path by way of radicals, or of the solid's own electrons and holes, was searched.", "structures_and_vibrations": "B3LYP-D4 in PySCF, in a C-PCM continuum of water with SMD's radii (but at least 2 Å for metals), then converged the lowest candidates, followed each saddle downhill to both its ends by relaxations in short steps, and gave the vibrations, by differences of its forces. Its basis is def2-SVP on H to F, and def2-TZVP on heavier atoms without the main groups' f functions, with diffuse functions on N, chalcogens and halogens. Every structure, vibration and energy here is from DFT or beyond. ", "energies": "Final energies are single points by PySCF, in the def2-TZVPD basis with density fitting, in SMD's continuum of water at 25 °C, with SMD18's radii for Br and I and at least 2 Å for each metal. Elements past Kr have def2's scalar-relativistic core potentials, and there is no other relativity, no spin–orbit coupling and no counterpoise correction. The second continuum is C-PCM, with 1.2 times the van der Waals radii (1.32 Å for H, and at least 2.4 Å for metals) and no surface tensions. The values in a vacuum are on the same structures. There most ions with two or more negative charges don't bind their last electrons, which only the basis holds in. CCSD(T) is a composite estimate of its basis limit in a vacuum, with ωB97M-V's solvation energy added: Hartree–Fock in quadruple zeta, MP2's correlation extrapolated from triple and quadruple zeta (both by PySCF), and Psi4's DLPNO-CCSD(T) less its local MP2 in triple zeta, with its normal cut-offs, but for a tight one on pairs and looser ones on triples. The bases are jun-cc-pV(n+d)Z for H, B to F and Al to Cl, cc-pwCVnZ for the d block, and aug-cc-pwCVnZ less its highest diffuse shell for the heavier p block, with core potentials from Cu on. The d block's outer cores and the heavier p block's d shells are correlated, and other cores are frozen. On 14 small reactions of ours, the local approximation was 0.014 eV (0.6% of their mean size) from canonical CCSD(T) on average, and at most 0.04 eV (3%), and bound every complex a little too weakly.", "charges_and_bond_orders": "Charges, Wiberg's bond orders (both in intrinsic atomic orbitals) and frontier levels are ωB97M-V's in SMD. Atoms are numbered by their lines in that point's own structure, and angles are in degrees.", "free_energies": "A free energy adds to each method's energy the zero-point and thermal terms of a rigid rotor and harmonic oscillator, with Grimme's free-rotor entropy for soft modes, at 1 mol/L. Each state is the lowest arrangement that was found for it, with no symmetry number or entropy of conformers, so values are for one bond. Changes of conformer and of hydrogen bonds, the moves of protons away from an intermediate's centre or within the reactants' and products' complexes, and a metal's uptake of water are all taken to be fast.", "barriers_and_rates": "The barrier is the largest rise in free energy along the path, from the separate reactants, their complex, or any intermediate that is reached before that rise's top. B3LYP-D4, with estimated thermal terms, judges which minima off the path are so reached. But where such a minimum seemed deep enough to raise the barrier, and its way in lay within about 30 kJ/mol of that top, ωB97M-V at 25 °C settles it for all methods. Every method's barrier is along the path that is lowest by ωB97M-V, which needn't be its own lowest. Rates are Eyring's, with no tunnelling or recrossing. The continuum is that of pure water at 25 °C at every temperature, which is a rough stand-in for a hot or concentrated bath, and its own entropy is counted in the energy. Bringing molecules together costs a gas's entropy here, so a barrier from the separate reactants probably grows too fast with temperature, by roughly 15 kJ/mol in 100 K, and these rates give no reliable activation energy."}, "known_errors": "These calculations missed their check against measurements, in every method. On 31 measured rates of molecules in water, ωB97M-V's barriers are 13 kJ/mol (17%) off on average, which is over a hundredfold in rate. It orders 49 of 53 clearly different pairs of molecules' rates rightly, but its differences are about as far off as the measured ones are large. Against 19 etch rates of Si, Ge and their compounds, each taken as one site's barrier, it's 27 kJ/mol (30%) off, and orders only 16 of 21 clear pairs rightly, so it doesn't predict selectivities. Its 22 activation energies are 30 kJ/mol (51%) too low on average. No molecule tested an oxidation, fluoride's attack on Si, or any bond of Si or Ge but Si–O, and nothing tested HfO₂, ZrO₂, a low-k film or any III–V compound but AlN. For Si–N bonds, ωB97M-V's barriers are 38 kJ/mol (40%) too low on average against six etch rates of silicon nitride, and they wrongly make it faster than silica in dilute HF. In our own tests, three new searches in place of the one, with an earlier and less thorough way of following them up, moved 102 barriers by 4 kJ/mol (6%) on average, 13 of them by over 10, and by at most 26. Converging and vibrating the structures again in a triple-zeta basis on every atom moved 21 smaller cases' barriers by 1.2 kJ/mol (1.4%) on average, and by at most 4. The forces leave out the grid's response. Adding it, on a finer grid, moved 34 structures' free energies by 0.3 kJ/mol on average (0.4% of a typical barrier), and by at most 3.", "separate_reactants": {"about": "The zero of every level is the cluster alone at 1 mol/L, and the etchant together with its waters at 1 mol/L, each in the continuum.", "cluster": {"centre": "Si2", "centre's_charge": 1.91, "centre's_neighbours": [{"atoms": "Si2–N1", "group": "NH₂, which leaves", "length_ang": 1.694, "bond_order": 0.83, "charge": -1.07, "hydrogen_bonds_accepted": 0}, {"atoms": "Si2–O3", "group": "OH", "length_ang": 1.649, "bond_order": 0.73, "charge": -0.92, "hydrogen_bonds_accepted": 0, "angle_from_the_leaving_atom": 118}, {"atoms": "Si2–O4", "group": "OH", "length_ang": 1.646, "bond_order": 0.74, "charge": -0.92, "hydrogen_bonds_accepted": 0, "angle_from_the_leaving_atom": 104}, {"atoms": "Si2–O5", "group": "OH", "length_ang": 1.644, "bond_order": 0.73, "charge": -0.92, "hydrogen_bonds_accepted": 0, "angle_from_the_leaving_atom": 111}], "highest_filled_eV": -10.012, "lowest_empty_eV": 0.642}, "etchant_with_its_waters": {"molecules": "F⁻ + 3 H₂O", "highest_filled_eV": -11.043, "imaginary_modes_counted_as_real_per_cm": ["44i"]}}, "mechanism": "associative: the centre takes a new group, and the bond breaks afterwards", "lowest_path_found": [{"point": "the reactants' complex", "molecules": "SiH₅NO₃ + F⁻ + 3 H₂O", "free_energy_at_25_C_kJ_per_mol": {"ωB97M-V": 17.5, "PBE0-D3(BJ)": 10.8, "r²SCAN-D4": 5.9, "LC-ωPBE-D3(BJ)": 22.3, "CCSD(T)": 21.1, "ωB97M-V in C-PCM": 11.1}, "energy_without_thermal_terms_by_ωB97M-V_kJ_per_mol": -63.3, "centre": "Si2", "centre's_charge": 1.9, "centre's_neighbours": [{"atoms": "Si2–N5", "group": "NH₂, which leaves", "length_ang": 1.72, "bond_order": 0.76, "charge": -1.04, "hydrogen_bonds_accepted": 1}, {"atoms": "Si2–O1", "group": "OH", "length_ang": 1.63, "bond_order": 0.78, "charge": -0.96, "hydrogen_bonds_accepted": 0, "angle_from_the_leaving_atom": 109}, {"atoms": "Si2–O3", "group": "OH", "length_ang": 1.649, "bond_order": 0.73, "charge": -0.93, "hydrogen_bonds_accepted": 0, "angle_from_the_leaving_atom": 111}, {"atoms": "Si2–O4", "group": "OH", "length_ang": 1.637, "bond_order": 0.76, "charge": -0.95, "hydrogen_bonds_accepted": 0, "angle_from_the_leaving_atom": 109}]}, {"point": "saddle 1", "what": "Between the two ends of its descents, Si2–F6 forms.", "unstable_mode_per_cm": "161i", "that_mode_mostly_changes": ["Si2–F6"], "free_energy_at_25_C_kJ_per_mol": {"ωB97M-V": 37.2, "PBE0-D3(BJ)": 41.6, "r²SCAN-D4": 33.5, "LC-ωPBE-D3(BJ)": 44.6, "CCSD(T)": 41.2, "ωB97M-V in C-PCM": 40.8}, "energy_without_thermal_terms_by_ωB97M-V_kJ_per_mol": -34.8, "centre": "Si2", "centre's_charge": 1.87, "centre's_neighbours": [{"atoms": "Si2–N5", "group": "NH₂, which leaves", "length_ang": 1.731, "bond_order": 0.75, "charge": -1.02, "hydrogen_bonds_accepted": 1}, {"atoms": "Si2–O1", "group": "OH", "length_ang": 1.663, "bond_order": 0.72, "charge": -0.92, "hydrogen_bonds_accepted": 0, "angle_from_the_leaving_atom": 120}, {"atoms": "Si2–O3", "group": "OH", "length_ang": 1.679, "bond_order": 0.67, "charge": -0.94, "hydrogen_bonds_accepted": 0, "angle_from_the_leaving_atom": 97}, {"atoms": "Si2–O4", "group": "OH", "length_ang": 1.661, "bond_order": 0.72, "charge": -0.93, "hydrogen_bonds_accepted": 0, "angle_from_the_leaving_atom": 118}, {"atoms": "Si2–F6", "group": "F", "length_ang": 2.242, "bond_order": 0.2, "charge": -0.68, "hydrogen_bonds_accepted": 2, "angle_from_the_leaving_atom": 82}]}, {"point": "intermediate 1", "what": "an adduct", "molecules": "SiH₅NO₃F⁻ + 3 H₂O", "free_energy_at_25_C_kJ_per_mol": {"ωB97M-V": 30.3, "PBE0-D3(BJ)": 32.6, "r²SCAN-D4": 25.1, "LC-ωPBE-D3(BJ)": 38.2, "CCSD(T)": 31.0, "ωB97M-V in C-PCM": 26.7}, "energy_without_thermal_terms_by_ωB97M-V_kJ_per_mol": -56.3, "centre": "Si2", "centre's_charge": 1.86, "centre's_neighbours": [{"atoms": "Si2–N5", "group": "NH₂, which leaves", "length_ang": 1.747, "bond_order": 0.73, "charge": -1.02, "hydrogen_bonds_accepted": 1}, {"atoms": "Si2–O1", "group": "OH", "length_ang": 1.692, "bond_order": 0.69, "charge": -0.93, "hydrogen_bonds_accepted": 0, "angle_from_the_leaving_atom": 124}, {"atoms": "Si2–O3", "group": "OH", "length_ang": 1.704, "bond_order": 0.65, "charge": -0.9, "hydrogen_bonds_accepted": 1, "angle_from_the_leaving_atom": 120}, {"atoms": "Si2–O4", "group": "OH", "length_ang": 1.756, "bond_order": 0.55, "charge": -0.91, "hydrogen_bonds_accepted": 1, "angle_from_the_leaving_atom": 90}, {"atoms": "Si2–F6", "group": "F", "length_ang": 1.767, "bond_order": 0.45, "charge": -0.68, "hydrogen_bonds_accepted": 0, "angle_from_the_leaving_atom": 89}]}, {"point": "saddle 2", "what": "Between the two ends of its descents, H19 moves from O7 to N5.", "unstable_mode_per_cm": "989i", "that_mode_mostly_changes": ["N5–H19", "O7–H19"], "free_energy_at_25_C_kJ_per_mol": {"ωB97M-V": 46.0, "PBE0-D3(BJ)": 40.6, "r²SCAN-D4": 30.7, "LC-ωPBE-D3(BJ)": 49.8, "CCSD(T)": 46.9, "ωB97M-V in C-PCM": 40.5}, "energy_without_thermal_terms_by_ωB97M-V_kJ_per_mol": -30.7, "centre": "Si2", "centre's_charge": 1.88, "centre's_neighbours": [{"atoms": "Si2–N5", "group": "NH₂, which leaves", "length_ang": 1.852, "bond_order": 0.55, "charge": -0.9, "hydrogen_bonds_accepted": 1}, {"atoms": "Si2–O1", "group": "OH", "length_ang": 1.69, "bond_order": 0.67, "charge": -0.9, "hydrogen_bonds_accepted": 1, "angle_from_the_leaving_atom": 90}, {"atoms": "Si2–O3", "group": "OH", "length_ang": 1.689, "bond_order": 0.67, "charge": -0.89, "hydrogen_bonds_accepted": 1, "angle_from_the_leaving_atom": 90}, {"atoms": "Si2–O4", "group": "OH", "length_ang": 1.685, "bond_order": 0.69, "charge": -0.93, "hydrogen_bonds_accepted": 0, "angle_from_the_leaving_atom": 92}, {"atoms": "Si2–F6", "group": "F", "length_ang": 1.762, "bond_order": 0.47, "charge": -0.67, "hydrogen_bonds_accepted": 0, "angle_from_the_leaving_atom": 178}], "other_changing_bonds": [{"atoms": "N5–H19", "length_ang": 1.321, "bond_order": 0.42}, {"atoms": "O7–H19", "length_ang": 1.203, "bond_order": 0.45}]}, {"point": "intermediate 2", "what": "an adduct", "molecules": "SiH₆NO₃F + OH⁻ + 2 H₂O", "free_energy_at_25_C_kJ_per_mol": {"ωB97M-V": 26.9, "PBE0-D3(BJ)": 25.1, "r²SCAN-D4": 14.6, "LC-ωPBE-D3(BJ)": 31.7, "CCSD(T)": 28.3, "ωB97M-V in C-PCM": 22.9}, "energy_without_thermal_terms_by_ωB97M-V_kJ_per_mol": -54.4, "centre": "Si2", "centre's_charge": 1.89, "centre's_neighbours": [{"atoms": "Si2–N5", "group": "NH₃, which leaves", "length_ang": 1.96, "bond_order": 0.42, "charge": -0.78, "hydrogen_bonds_accepted": 0}, {"atoms": "Si2–O1", "group": "OH", "length_ang": 1.682, "bond_order": 0.69, "charge": -0.94, "hydrogen_bonds_accepted": 0, "angle_from_the_leaving_atom": 86}, {"atoms": "Si2–O3", "group": "OH", "length_ang": 1.646, "bond_order": 0.76, "charge": -0.98, "hydrogen_bonds_accepted": 0, "angle_from_the_leaving_atom": 93}, {"atoms": "Si2–O4", "group": "OH", "length_ang": 1.682, "bond_order": 0.69, "charge": -0.94, "hydrogen_bonds_accepted": 0, "angle_from_the_leaving_atom": 86}, {"atoms": "Si2–F6", "group": "F", "length_ang": 1.722, "bond_order": 0.49, "charge": -0.66, "hydrogen_bonds_accepted": 0, "angle_from_the_leaving_atom": 175}]}, {"point": "saddle 3", "what": "Between the two ends of its descents, H10 moves from O1 to O8.", "unstable_mode_per_cm": "759i", "that_mode_mostly_changes": ["O8–H10", "O1–H10"], "free_energy_at_25_C_kJ_per_mol": {"ωB97M-V": 29.8, "PBE0-D3(BJ)": 26.3, "r²SCAN-D4": 14.3, "LC-ωPBE-D3(BJ)": 33.2, "CCSD(T)": 32.9, "ωB97M-V in C-PCM": 33.3}, "energy_without_thermal_terms_by_ωB97M-V_kJ_per_mol": -44.9, "centre": "Si2", "centre's_charge": 1.88, "centre's_neighbours": [{"atoms": "Si2–N5", "group": "NH₃, which leaves", "length_ang": 2.002, "bond_order": 0.39, "charge": -0.77, "hydrogen_bonds_accepted": 0}, {"atoms": "Si2–O1", "group": "OH", "length_ang": 1.616, "bond_order": 0.86, "charge": -1.05, "hydrogen_bonds_accepted": 0, "angle_from_the_leaving_atom": 93}, {"atoms": "Si2–O3", "group": "OH", "length_ang": 1.686, "bond_order": 0.68, "charge": -0.94, "hydrogen_bonds_accepted": 0, "angle_from_the_leaving_atom": 84}, {"atoms": "Si2–O4", "group": "OH", "length_ang": 1.695, "bond_order": 0.65, "charge": -0.91, "hydrogen_bonds_accepted": 1, "angle_from_the_leaving_atom": 84}, {"atoms": "Si2–F6", "group": "F", "length_ang": 1.729, "bond_order": 0.49, "charge": -0.66, "hydrogen_bonds_accepted": 0, "angle_from_the_leaving_atom": 172}], "other_changing_bonds": [{"atoms": "O1–H10", "length_ang": 1.181, "bond_order": 0.45}, {"atoms": "O8–H10", "length_ang": 1.242, "bond_order": 0.41}]}, {"point": "intermediate 3", "what": "an adduct", "molecules": "SiH₅NO₃F⁻ + 3 H₂O", "free_energy_at_25_C_kJ_per_mol": {"ωB97M-V": 8.9, "PBE0-D3(BJ)": 9.7, "r²SCAN-D4": -0.3, "LC-ωPBE-D3(BJ)": 12.5, "CCSD(T)": 9.4, "ωB97M-V in C-PCM": 11.9}, "energy_without_thermal_terms_by_ωB97M-V_kJ_per_mol": -60.3, "centre": "Si2", "centre's_charge": 1.86, "centre's_neighbours": [{"atoms": "Si2–N5", "group": "NH₃, which leaves", "length_ang": 2.015, "bond_order": 0.37, "charge": -0.77, "hydrogen_bonds_accepted": 0}, {"atoms": "Si2–O1", "group": "O", "length_ang": 1.612, "bond_order": 0.85, "charge": -1.05, "hydrogen_bonds_accepted": 3, "angle_from_the_leaving_atom": 91}, {"atoms": "Si2–O3", "group": "OH", "length_ang": 1.688, "bond_order": 0.68, "charge": -0.94, "hydrogen_bonds_accepted": 0, "angle_from_the_leaving_atom": 84}, {"atoms": "Si2–O4", "group": "OH", "length_ang": 1.688, "bond_order": 0.68, "charge": -0.94, "hydrogen_bonds_accepted": 0, "angle_from_the_leaving_atom": 84}, {"atoms": "Si2–F6", "group": "F", "length_ang": 1.737, "bond_order": 0.49, "charge": -0.66, "hydrogen_bonds_accepted": 0, "angle_from_the_leaving_atom": 172}]}, {"point": "saddle 4", "what": "Between the two ends of its descents, Si2–N5 breaks.", "unstable_mode_per_cm": "160i", "that_mode_mostly_changes": ["Si2–N5"], "free_energy_at_25_C_kJ_per_mol": {"ωB97M-V": 15.5, "PBE0-D3(BJ)": 19.0, "r²SCAN-D4": 8.6, "LC-ωPBE-D3(BJ)": 24.2, "CCSD(T)": 15.7, "ωB97M-V in C-PCM": 16.1}, "energy_without_thermal_terms_by_ωB97M-V_kJ_per_mol": -47.6, "centre": "Si2", "centre's_charge": 1.89, "centre's_neighbours": [{"atoms": "Si2–N5", "group": "NH₃, which leaves", "length_ang": 2.435, "bond_order": 0.2, "charge": -0.81, "hydrogen_bonds_accepted": 0}, {"atoms": "Si2–O1", "group": "O", "length_ang": 1.593, "bond_order": 0.9, "charge": -1.04, "hydrogen_bonds_accepted": 3, "angle_from_the_leaving_atom": 85}, {"atoms": "Si2–O3", "group": "OH", "length_ang": 1.67, "bond_order": 0.7, "charge": -0.93, "hydrogen_bonds_accepted": 0, "angle_from_the_leaving_atom": 79}, {"atoms": "Si2–O4", "group": "OH", "length_ang": 1.665, "bond_order": 0.71, "charge": -0.92, "hydrogen_bonds_accepted": 0, "angle_from_the_leaving_atom": 84}, {"atoms": "Si2–F6", "group": "F", "length_ang": 1.677, "bond_order": 0.53, "charge": -0.64, "hydrogen_bonds_accepted": 0, "angle_from_the_leaving_atom": 173}], "other_imaginary_modes_counted_as_real_per_cm": ["74i", "61i"]}, {"point": "the products' complex", "molecules": "SiH₂O₃F⁻ + NH₃ + 3 H₂O", "free_energy_at_25_C_kJ_per_mol": {"ωB97M-V": -18.5, "PBE0-D3(BJ)": -23.9, "r²SCAN-D4": -32.2, "LC-ωPBE-D3(BJ)": -11.5, "CCSD(T)": -21.4, "ωB97M-V in C-PCM": -22.9}, "energy_without_thermal_terms_by_ωB97M-V_kJ_per_mol": -81.6, "centre": "Si2", "centre's_charge": 1.92, "centre's_neighbours": [{"atoms": "Si2–N5", "group": "NH₃, which leaves", "length_ang": 3.717, "bond_order": 0, "charge": -0.82, "hydrogen_bonds_accepted": 1}, {"atoms": "Si2–O1", "group": "OH", "length_ang": 1.649, "bond_order": 0.73, "charge": -0.96, "hydrogen_bonds_accepted": 0}, {"atoms": "Si2–O3", "group": "O", "length_ang": 1.582, "bond_order": 0.97, "charge": -1.09, "hydrogen_bonds_accepted": 2}, {"atoms": "Si2–O4", "group": "OH", "length_ang": 1.635, "bond_order": 0.76, "charge": -0.97, "hydrogen_bonds_accepted": 0}, {"atoms": "Si2–F6", "group": "F", "length_ang": 1.641, "bond_order": 0.57, "charge": -0.62, "hydrogen_bonds_accepted": 0}], "imaginary_modes_counted_as_real_per_cm": ["2i"]}], "barrier": {"at_25_C_kJ_per_mol": {"ωB97M-V": 46.0, "PBE0-D3(BJ)": 41.6, "r²SCAN-D4": 33.5, "LC-ωPBE-D3(BJ)": 49.8, "CCSD(T)": 46.9, "ωB97M-V in C-PCM": 40.8}, "range_over_the_methods_kJ_per_mol": 16.3, "that_range_as_percent_of_ωB97M-V's_barrier": 35, "by_ωB97M-V_it_runs": "from the separate reactants to saddle 2", "its_parts_by_ωB97M-V_kJ_per_mol": {"energy_in_a_vacuum": -101.5, "the_continuum": 70.8, "zero_point_energy": 13.8, "thermal_enthalpy": -9.3, "minus_T_times_entropy": 72.1}, "the_same_rise_by_the_structures'_B3LYP-D4_kJ_per_mol": 54.5}, "rates": [{"celsius": 25, "barrier_by_ωB97M-V_kJ_per_mol": 46.0, "log10_of_the_rate_per_second_with_1_mol_per_L_of_etchant": {"ωB97M-V": 4.7, "PBE0-D3(BJ)": 5.5, "r²SCAN-D4": 6.9, "LC-ωPBE-D3(BJ)": 4.1, "CCSD(T)": 4.6, "ωB97M-V in C-PCM": 5.6}, "log10_of_the_dilute_rate_constant_from_the_separate_reactants_by_ωB97M-V_L_per_mol_s": 4.7}, {"celsius": 80, "barrier_by_ωB97M-V_kJ_per_mol": 58.7, "log10_of_the_rate_per_second_with_1_mol_per_L_of_etchant": {"ωB97M-V": 4.2, "PBE0-D3(BJ)": 5.0, "r²SCAN-D4": 6.3, "LC-ωPBE-D3(BJ)": 3.6, "CCSD(T)": 4.0, "ωB97M-V in C-PCM": 5.0}}], "another_path": {"mechanism": "associative: the centre takes a new group, and the bond breaks afterwards", "points": ["the reactants' complex", {"point": "saddle 5", "what": "Between the two ends of its descents, Si2–F6 forms.", "unstable_mode_per_cm": "180i", "that_mode_mostly_changes": ["Si2–F6"], "free_energy_at_25_C_kJ_per_mol": {"ωB97M-V": 61.5, "PBE0-D3(BJ)": 64.2, "r²SCAN-D4": 50.8, "LC-ωPBE-D3(BJ)": 68.3, "CCSD(T)": 67.7, "ωB97M-V in C-PCM": 67.7}, "energy_without_thermal_terms_by_ωB97M-V_kJ_per_mol": -23.4, "centre": "Si2", "centre's_charge": 1.84, "centre's_neighbours": [{"atoms": "Si2–N5", "group": "NH₃, which leaves", "length_ang": 1.894, "bond_order": 0.46, "charge": -0.78, "hydrogen_bonds_accepted": 0}, {"atoms": "Si2–O1", "group": "OH", "length_ang": 1.657, "bond_order": 0.72, "charge": -0.93, "hydrogen_bonds_accepted": 0, "angle_from_the_leaving_atom": 93}, {"atoms": "Si2–O3", "group": "O", "length_ang": 1.576, "bond_order": 1.0, "charge": -1.1, "hydrogen_bonds_accepted": 2, "angle_from_the_leaving_atom": 102}, {"atoms": "Si2–O4", "group": "OH", "length_ang": 1.656, "bond_order": 0.72, "charge": -0.93, "hydrogen_bonds_accepted": 0, "angle_from_the_leaving_atom": 93}, {"atoms": "Si2–F6", "group": "F", "length_ang": 2.339, "bond_order": 0.18, "charge": -0.71, "hydrogen_bonds_accepted": 2, "angle_from_the_leaving_atom": 166}]}, "intermediate 3", "saddle 4", "the products' complex"], "barrier_at_25_C_kJ_per_mol": {"ωB97M-V": 61.5, "PBE0-D3(BJ)": 64.2, "r²SCAN-D4": 50.8, "LC-ωPBE-D3(BJ)": 68.3, "CCSD(T)": 67.7, "ωB97M-V in C-PCM": 67.7}}, "net_reaction": {"about": "That bond's reaction with the neutral reagent, between separate molecules in the continuum with no explicit water, each at 1 mol/L but for water, which is pure. Against eight measured equilibria, ωB97M-V's net reactions are 28 kJ/mol (109%) too favourable for the four in which HF replaces a borate's OH, and 6 (47%) off on average for the rest. Against the NBS tables (Wagman et al., J. Phys. Chem. Ref. Data 11, Suppl. 2, 1982), ωB97M-V in SMD hydrates a lone HF 14 kJ/mol (43%) too weakly, and a water 4 kJ/mol (16%) too strongly, which by itself makes the side with HF too high.", "smiles": "F + N[Si](O)(O)O >> N + O[Si](O)(O)F", "free_energy_at_25_C_kJ_per_mol": {"ωB97M-V": -78.5, "PBE0-D3(BJ)": -75.1, "r²SCAN-D4": -83.5, "LC-ωPBE-D3(BJ)": -74.2, "CCSD(T)": -80.0, "ωB97M-V in C-PCM": -81.8}, "energy_without_thermal_terms_by_ωB97M-V_kJ_per_mol": -76.3}, "other_saddles_or_held_points": {"about": "These are the structures' own B3LYP-D4 energies, with no thermal terms, above the reactants' complex. None is on the paths above.", "list": [{"between": ["intermediate 3", "intermediate 1"], "is_a_saddle": true, "energy_kJ_per_mol": 63.9, "changing_bonds_ang": ["N–H 1.29", "O–H 1.75", "O–H 1.22"]}]}, "starts_in_the_search": 9300, "series": ["Si–NH₂, with NH₂ or OH on the centre, in which what changes is the number of OH groups on the centre", "Si(OH)₃ bound to N, in which what changes is the group that leaves", "M(OH)₃–NH₂, in which what changes is the element M", "Si(OH)₃–NH₂ with each etchant"], "structures_ang": {"the separate cluster": ["N -0.417 1.092 0.897", "Si 0.075 -0.104 -0.197", "O 1.586 -0.743 -0.027", "O -1.065 -1.280 -0.042", "O 0.206 0.508 -1.717", "H -0.840 0.843 1.788", "H 0.068 1.985 0.951", "H 1.810 -1.150 0.822", "H -0.874 -2.156 -0.409", "H -0.549 1.004 -2.066"], "the reactants' complex": ["O 1.671 0.876 0.157", "Si 0.812 0.554 1.504", "O 1.787 0.863 2.798", "O 0.337 -1.008 1.635", "N -0.584 1.558 1.541", "F 0.559 0.635 -2.112", "O 0.614 -1.939 -2.304", "O -1.317 -1.867 -0.322", "O -1.830 0.811 -0.980", "H 1.236 0.782 -0.750", "H 2.622 0.376 2.866", "H -0.275 -1.368 0.935", "H -0.441 2.563 1.442", "H -1.261 1.391 2.286", "H 0.311 -2.197 -3.187", "H 0.616 -0.938 -2.304", "H -0.667 -2.040 -1.045", "H -1.675 -0.979 -0.558", "H -0.986 0.792 -1.503", "H -1.530 1.133 -0.096"], "saddle 1": ["O 0.802 2.212 -0.921", "Si 0.627 1.152 0.347", "O 0.726 2.214 1.643", "O 1.960 0.208 0.649", "N -0.927 0.487 0.721", "F 0.468 -0.288 -1.364", "O -1.656 0.052 -2.870", "O 0.243 -2.793 -0.470", "O -0.626 -1.929 2.109", "H 0.805 1.753 -1.776", "H 1.560 2.694 1.734", "H 2.087 -0.471 -0.030", "H -1.461 0.102 -0.056", "H -1.527 1.090 1.282", "H -1.932 0.965 -2.702", "H -0.849 -0.071 -2.306", "H -0.035 -2.626 0.455", "H 0.328 -1.884 -0.847", "H 0.124 -1.840 2.717", "H -0.718 -1.028 1.686"], "intermediate 1": ["O 0.517 2.450 -1.712", "Si 0.474 0.929 -0.971", "O -0.696 -0.150 -1.579", "O -0.641 1.508 0.257", "N 1.585 0.404 0.272", "F 1.608 0.320 -2.182", "O -1.514 0.000 2.294", "O 1.012 -2.332 0.828", "O -1.787 -1.918 0.255", "H 1.073 2.459 -2.504", "H -0.372 -0.654 -2.340", "H -1.443 1.904 -0.111", "H 2.564 0.315 0.012", "H 1.505 0.844 1.187", "H -0.744 -0.257 2.823", "H -1.145 0.578 1.568", "H 1.229 -1.380 0.641", "H 0.048 -2.372 0.657", "H -1.461 -1.306 -0.446", "H -1.813 -1.342 1.052"], "saddle 2": ["O -0.349 0.593 -1.790", "Si -1.249 0.674 -0.362", "O -1.542 -0.695 0.583", "O -1.911 2.151 0.105", "N 0.302 1.002 0.597", "F -2.704 0.315 -1.287", "O 2.119 -0.745 0.711", "O 0.275 -2.213 2.067", "O 2.076 -0.803 -1.997", "H -0.896 0.431 -2.572", "H -2.356 -1.160 0.341", "H -2.794 2.305 -0.260", "H 0.756 1.853 0.256", "H 0.077 1.195 1.576", "H 2.868 -0.329 1.162", "H 1.231 -0.306 -2.039", "H 1.067 -1.771 1.667", "H -0.457 -1.739 1.615", "H 1.255 0.089 0.646", "H 2.232 -0.848 -1.019"], "intermediate 2": ["O -1.112 2.347 -0.714", "Si 0.019 1.209 -1.220", "O -0.447 -0.343 -1.510", "O 1.648 1.623 -1.274", "N 0.317 0.871 0.687", "F -0.202 1.647 -2.871", "O 1.972 -1.671 1.013", "O -0.490 -2.141 0.355", "O -2.074 -0.668 1.778", "H -1.530 2.820 -1.448", "H -1.971 -0.915 2.708", "H 1.938 1.910 -2.152", "H -0.535 0.540 1.164", "H -0.465 -1.049 -0.775", "H 1.035 -1.956 0.735", "H 2.510 -1.753 0.211", "H 1.038 0.152 0.848", "H -0.773 -3.009 0.036", "H 0.624 1.720 1.169", "H -1.504 -1.333 1.259"], "saddle 3": ["O -1.337 -1.110 -0.398", "Si -1.244 -0.345 1.022", "O -1.002 -1.190 2.461", "O -1.147 1.347 1.073", "N 0.755 -0.266 0.958", "F -2.952 -0.288 1.290", "O 0.196 2.651 -1.033", "O 0.469 -1.652 -1.918", "O 1.723 0.617 -2.154", "H -0.430 -1.382 -1.104", "H -1.832 -1.414 2.906", "H -2.014 1.767 1.164", "H 1.167 -1.203 0.960", "H 1.146 0.232 1.763", "H -0.281 2.216 -0.294", "H 0.750 1.935 -1.422", "H 1.282 -0.297 -2.071", "H 1.030 -2.326 -1.509", "H 1.101 0.203 0.116", "H 2.621 0.506 -1.808"], "intermediate 3": ["O -0.291 -0.176 0.553", "Si 0.333 1.067 -0.261", "O 2.005 1.216 -0.442", "O -0.656 2.068 -1.193", "N 0.449 -0.047 -1.937", "F 0.329 2.211 1.045", "O -0.868 -0.017 3.092", "O -2.413 -1.367 -0.461", "O 0.985 -2.478 0.479", "H -0.476 -0.381 -2.218", "H 2.402 1.782 0.236", "H -0.941 2.858 -0.713", "H 0.846 0.453 -2.737", "H 1.026 -0.877 -1.783", "H -0.655 0.882 3.377", "H -0.630 -0.034 2.106", "H -2.126 -2.273 -0.646", "H -1.598 -0.915 -0.078", "H 0.523 -1.584 0.521", "H 1.754 -2.388 1.060"], "saddle 4": ["O -0.427 -0.347 0.468", "Si -0.883 1.025 -0.201", "O -1.150 1.075 -1.849", "O -0.468 2.475 0.506", "N 1.397 1.101 -1.054", "F -2.492 1.140 0.256", "O -2.158 -1.783 1.845", "O 0.622 -2.258 -1.029", "O 1.685 -0.421 2.056", "H 0.203 -1.524 -0.487", "H 2.379 -0.845 1.530", "H 0.456 2.736 0.408", "H 2.107 1.058 -0.319", "H -2.089 1.126 -2.083", "H -1.645 -2.554 2.128", "H -1.506 -1.224 1.319", "H 1.646 1.873 -1.676", "H -0.059 -2.512 -1.667", "H 1.488 0.239 -1.595", "H 0.892 -0.381 1.442"], "the products' complex": ["O -1.147 -1.560 -0.645", "Si -0.432 -0.984 0.725", "O -0.353 0.593 0.816", "O 0.973 -1.796 0.924", "N 3.042 -0.952 -0.595", "F -1.345 -1.575 1.954", "O 1.923 1.850 1.280", "O -3.120 0.030 -1.688", "O -2.099 2.138 -0.323", "H -1.880 -1.019 -1.031", "H 2.558 1.176 1.564", "H 1.757 -1.489 0.355", "H 3.420 -1.671 -1.216", "H 3.824 -0.609 -0.031", "H 1.072 1.342 1.112", "H -1.419 1.555 0.158", "H -2.861 0.860 -1.206", "H -3.992 -0.205 -1.337", "H 2.750 -0.173 -1.190", "H -2.673 2.489 0.374"], "saddle 5": ["O 0.431 1.646 0.701", "Si -0.780 0.675 0.124", "O -0.481 -0.384 -1.005", "O -2.096 0.498 1.114", "N -1.576 2.085 -0.859", "F 0.091 -0.728 1.780", "O 2.007 -0.857 -1.687", "O 2.594 -1.185 1.058", "O -0.643 -2.794 0.222", "H 0.971 1.188 1.364", "H -1.854 2.883 -0.275", "H -1.890 -0.124 1.832", "H -2.419 1.773 -1.354", "H -0.939 2.451 -1.575", "H 1.050 -0.637 -1.452", "H 2.369 -0.041 -2.061", "H 1.668 -1.037 1.378", "H 2.512 -1.081 0.085", "H -0.649 -2.032 -0.414", "H -0.367 -2.298 1.023"]}, "run_times": ["search by a learned potential (OrbMol-v2) plus a model of solvation, 2 runs (10 to 20 atoms): 170 to 1,226 s each on 16 vCPUs (AMD EPYC, Intel Xeon).", "convergence of saddles, with the descents to their ends, by B3LYP-D4 in C-PCM water, in PySCF, 7 runs (20 atoms): 191 to 511 s each on 8 vCPUs (AMD EPYC, Intel Xeon).", "relaxation of the lowest candidates by B3LYP-D4 in C-PCM water, in PySCF, 5 runs (20 atoms): 266 to 389 s each on 8 vCPUs (AMD EPYC, Intel Xeon).", "vibrations by B3LYP-D4 in C-PCM water, in PySCF, 10 runs (20 atoms): 247 to 424 s each on 16 vCPUs (AMD EPYC, Intel Xeon).", "search by a learned potential (OrbMol-v2) plus a model of solvation, 4 runs (2 to 10 atoms): 11 to 237 s each on 4 vCPUs (AMD EPYC).", "relaxation of the lowest candidates by B3LYP-D4 in C-PCM water, in PySCF, 5 runs (2 to 10 atoms): 12 to 149 s each on 4 vCPUs (AMD EPYC, Intel Xeon).", "vibrations by B3LYP-D4 in C-PCM water, in PySCF, 5 runs (2 to 10 atoms): 7 to 106 s each on 4 vCPUs (AMD EPYC, Intel Xeon).", "def2-TZVPD single points in PySCF, in four functionals in SMD water, and in ωB97M-V also in C-PCM and a vacuum, 15 runs (2 to 20 atoms): 11 to 736 s each on 4 vCPUs (AMD EPYC, Intel Xeon)."]}